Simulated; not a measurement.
{"material": "amorphous SiO₂/largely crystalline HfO₂ with an oxide layer of 50% La and 50% Zr, at 3.6×10¹⁴ cations/cm²", "family": "thinner and thicker dipole layers between amorphous silica and largely crystalline hafnia", "design": {"dopant": "La", "codopant": "Zr", "share": 50, "cations": 4}, "added_cations_1e14_per_cm2": {"La": 1.81, "Zr": 1.81}, "method": "Learned potentials made this structure. NEP89 quenched the two films, and PET-MAD relaxed them, and then, with every mass set to 25 u, melted the middle of the stack at 5000 K, held it at 3200 K for 4.5 ps, cooled it to 1400 K in 9 ps and then to 100 K, and relaxed it. r²SCAN at 500 eV (PAW, Γ point, dipole correction) then relaxed it for up to 12 steps, towards 0.12 eV/Å. Atoms tagged 0 stayed where the potentials put them, and those tagged 2 moved as one body. The undoped stacks' and crystalline oxides' values were calculated beforehand in the DFT code, with the same PAW files. A threshold shift is the vacuum step of a blank, which is the same stack with a layer of HfO₂, less this stack's. The blank's layer has as many cations as this one. What HSE06 adds to the blank is taken from a blank with eight. No cell was tested for whether bonds still join the silica to the hafnia.", "check_against_measurements": "At this dose the method failed its check. With La, Al and Y, mean shifts from the blank were 0.165 V off, where predicting no shift gives 0.166, though the three came out in the measured order. From the stack with no layer, which wasn't the check's zero, they were 0.05 V off. The measured values were interpolated or scaled from other doses, and the other elements and quantities are unchecked at this one. Measured with La alone, in other stacks: −55 mV for each 10¹⁴/cm² (Suarez-Segovia et al., IEEE Electron Device Letters), and −0.35 V from a cap of unknown dose (Sato et al., VLSI Symposium 2008). No measured shift was compared for Zr.", "limits": "There is no silicon channel, gate metal or fixed charge, and the layer was put at the interface by hand. The potentials have no explicit long-range electrostatics. PET-MAD's energies favour large dipoles more than r²SCAN's do, so it probably exaggerates differences between layers. The slab's free faces can set its gap. The melt's height is fixed by an assumed volume for each oxide, which the added thickness mostly repeats.", "note": "This is one small glass. Its step scatters from glass to glass by 0.6 to 1.2 V, depending on the layer, so only the mean of many is a prediction. A state's shares are as the DFT code divides it among the atoms, and another division would give other shares.", "zero_of_the_shifts": "The blank only adds HfO₂ to HfO₂, which should shift nothing, yet its vacuum step lies 0.21 ± 0.05 V from that of the stack with no layer, for an unknown cause. So the zero of these shifts is unsure by about that much, and those from the blank were mostly more negative than the measured ones.", "threshold_shift_of_all_cells_V": {"mean": -0.257, "standard_error": 0.071, "cells": 127, "mean_from_the_stack_with_no_layer": -0.046}, "r2SCAN": {"vacuum_step_hafnia_less_silica_eV": -1.595, "slab_gap_eV": 3.859, "highest_filled_state_shares": {"O": 0.94, "Si": 0.03, "Hf": 0.0, "Zr": 0.0, "La": 0.03}, "lowest_empty_state_shares": {"O": 0.43, "Si": 0.0, "Hf": 0.57, "Zr": 0.0, "La": 0.0}, "threshold_shift_V": 0.909, "largest_force_left_eV_per_angstrom": 0.426, "dopants": {"La": {"effective_coordination_number": 4.94, "oxygen_bond_angstrom": 2.401, "share_of_its_oxygens_on_Si": 0.56, "share_of_its_oxygens_on_Hf": 0.44}, "Zr": {"effective_coordination_number": 4.74, "oxygen_bond_angstrom": 2.056, "share_of_its_oxygens_on_Si": 0.64, "share_of_its_oxygens_on_Hf": 0.45}}, "Si_O_Si_bridges": 40, "oxygens_on_one_Si": 16, "O_O_bonds": 0}, "structure_from_the_learned_potentials": {"cell_angstrom": [10.5, 10.5, 28.0], "elements": "O O O Si O Si Si Si O O O O O O Si O Si Si O O O O O O Si O Si O O Si Si Si O Si O O O Si Si O O O O O O O O Si O O O Si O Si O O O O O O Si O Si O Si O Si O Si O Si O O O O O O O Hf O O O O O O Hf Hf Hf O Hf O Hf O O Hf O O O O O O O O O O Hf O O Hf O O O O Hf O Hf Hf O O O O Hf O Hf O O Hf O O O Hf Hf O O Hf Hf Hf Hf O Hf Hf O O Hf O O Zr O La Zr O O La O O", "tags": "10100011111111100111100011000101010111110011101110101110000000100111000011211211212212221111122212121121122211221111222221211221111121222221222111111111111", "positions_angstrom": [[5.852, 7.44, 11.78], [4.009, 0.845, 5.813], [1.204, 9.78, 13.385], [4.506, 9.771, 5.928], [3.148, 3.468, 6.28], [2.521, 4.906, 6.877], [3.183, 5.026, 9.855], [9.349, 2.947, 9.295], [5.93, 10.143, 12.398], [0.116, 2.934, 12.533], [7.17, 1.522, 16.951], [10.132, 0.546, 11.355], [1.808, 5.557, 10.526], [8.525, 9.352, 12.586], [5.234, 0.399, 13.705], [4.399, 2.02, 8.173], [7.486, 9.611, 6.119], [4.664, 2.604, 9.661], [3.726, 10.351, 13.508], [5.012, 1.478, 10.767], [7.644, 0.598, 10.75], [7.993, 0.663, 5.978], [10.472, 0.589, 6.362], [8.596, 8.468, 5.705], [6.081, 0.302, 10.926], [7.103, 5.726, 10.229], [9.773, 7.464, 6.261], [3.448, 8.718, 5.217], [9.188, 4.302, 8.39], [2.496, 2.066, 15.902], [3.411, 1.947, 6.875], [7.022, 4.171, 10.749], [0.634, 7.739, 5.371], [2.243, 0.486, 13.244], [2.069, 1.305, 7.534], [2.484, 7.567, 12.17], [0.092, 6.812, 12.299], [8.869, 10.105, 11.216], [0.545, 1.883, 11.417], [8.412, 3.346, 10.554], [2.666, 6.396, 6.169], [0.243, 10.16, 8.758], [9.023, 8.908, 10.097], [3.382, 3.454, 10.183], [2.024, 1.275, 11.823], [9.349, 5.873, 6.188], [5.657, 9.702, 9.871], [1.298, 6.956, 11.237], [0.99, 7.955, 10.016], [8.902, 1.745, 8.256], [5.969, 3.544, 9.666], [9.834, 4.478, 6.902], [4.375, 5.877, 10.591], [8.068, 6.821, 15.626], [0.31, 2.581, 9.925], [1.863, 9.152, 7.057], [10.144, 7.732, 7.838], [6.03, 9.548, 5.346], [9.42, 3.087, 6.096], [0.948, 4.583, 7.05], [9.185, 1.55, 6.656], [3.348, 5.159, 8.234], [5.802, 6.678, 10.323], [7.209, 9.273, 7.682], [2.166, 7.961, 5.942], [6.73, 6.325, 16.379], [10.321, 8.652, 9.166], [6.724, 4.202, 12.314], [1.078, 0.036, 7.418], [4.611, 9.432, 7.526], [5.838, 8.989, 8.48], [5.655, 7.423, 8.868], [5.389, 7.713, 14.313], [1.721, 1.109, 17.027], [1.562, 4.185, 22.731], [6.568, 9.358, 17.88], [0.805, 5.877, 14.677], [4.001, 0.676, 22.781], [4.091, 6.893, 13.188], [9.983, 2.618, 17.287], [1.597, 2.438, 20.774], [2.033, 3.608, 16.012], [1.561, 0.685, 22.727], [6.814, 7.679, 22.732], [6.13, 3.851, 17.084], [5.439, 4.179, 21.258], [0.19, 4.182, 21.256], [8.107, 5.928, 22.356], [4.074, 2.002, 16.361], [8.412, 8.955, 19.088], [2.879, 9.162, 17.955], [9.912, 6.002, 18.302], [2.924, 3.322, 18.538], [4.004, 4.178, 22.782], [5.438, 0.677, 21.259], [9.252, 0.681, 22.783], [7.953, 6.461, 14.017], [1.599, 9.43, 20.773], [8.027, 7.138, 18.691], [9.254, 4.18, 22.781], [8.094, 8.451, 15.381], [3.845, 5.16, 14.115], [9.57, 2.433, 20.966], [0.372, 0.619, 19.173], [2.835, 7.451, 14.768], [8.105, 9.428, 22.357], [9.575, 9.433, 20.968], [4.322, 2.428, 20.968], [4.637, 9.332, 18.68], [5.11, 4.379, 19.224], [6.849, 5.93, 20.772], [9.573, 5.93, 20.962], [0.345, 4.304, 19.187], [7.464, 10.182, 16.374], [3.991, 5.747, 17.271], [8.192, 3.234, 16.91], [8.104, 2.43, 22.358], [4.324, 9.427, 20.965], [6.85, 9.424, 20.774], [6.813, 4.182, 22.728], [1.563, 7.678, 22.725], [2.468, 5.566, 15.725], [1.6, 5.926, 20.769], [0.964, 2.426, 18.524], [5.235, 7.491, 19.172], [4.324, 5.928, 20.965], [0.188, 0.683, 21.258], [9.155, 9.881, 17.54], [1.474, 5.98, 17.639], [5.04, 0.779, 19.078], [0.952, 9.647, 17.664], [4.87, 2.602, 18.079], [9.255, 7.678, 22.778], [9.373, 6.281, 16.411], [0.19, 7.679, 21.253], [5.442, 7.677, 21.258], [2.854, 5.927, 22.354], [2.854, 2.429, 22.357], [4.004, 7.677, 22.782], [6.414, 5.738, 18.251], [2.855, 9.426, 22.356], [6.847, 2.428, 20.775], [6.81, 0.678, 22.728], [2.968, 5.306, 18.847], [6.199, 10.143, 14.795], [0.675, 8.784, 15.971], [1.026, 7.945, 14.136], [2.117, 1.567, 14.443], [5.917, 3.983, 14.458], [7.025, 8.319, 13.43], [8.239, 3.767, 15.049], [5.399, 1.954, 13.751], [9.688, 4.728, 13.373], [8.226, 4.712, 18.344], [10.408, 7.974, 19.029]]}, "structure_after_r2SCAN": {"cell_angstrom": [10.5, 10.5, 28.0], "elements": "O O O Si O Si Si Si O O O O O O Si O Si Si O O O O O O Si O Si O O Si Si Si O Si O O O Si Si O O O O O O O O Si O O O Si O Si O O O O O O Si O Si O Si O Si O Si O Si O O O O O O O Hf O O O O O O Hf Hf Hf O Hf O Hf O O Hf O O O O O O O O O O Hf O O Hf O O O O Hf O Hf Hf O O O O Hf O Hf O O Hf O O O Hf Hf O O Hf Hf Hf Hf O Hf Hf O O Hf O O Zr O La Zr O O La O O", "tags": "10100011111111100111100011000101010111110011101110101110000000100111000011211211212212221111122212121121122211221111222221211221111121222221222111111111111", "positions_angstrom": [[5.851, 7.458, 11.7], [4.009, 0.845, 5.813], [0.972, 9.485, 13.231], [4.506, 9.771, 5.928], [3.148, 3.468, 6.28], [2.521, 4.906, 6.877], [3.133, 5.012, 9.841], [9.357, 2.942, 9.284], [5.773, 10.197, 12.461], [0.09, 2.931, 12.535], [6.505, 1.372, 17.388], [9.986, 0.575, 11.404], [1.713, 5.511, 10.432], [8.425, 9.299, 12.615], [4.884, 0.419, 13.676], [4.399, 2.02, 8.173], [7.486, 9.611, 6.119], [4.599, 2.581, 9.667], [3.482, 10.079, 13.473], [4.877, 1.435, 10.76], [7.53, 0.614, 10.846], [7.993, 0.663, 5.978], [10.472, 0.589, 6.362], [8.596, 8.468, 5.705], [5.967, 0.293, 10.961], [7.049, 5.675, 10.219], [9.773, 7.464, 6.261], [3.448, 8.718, 5.217], [9.188, 4.302, 8.39], [2.092, 1.795, 15.879], [3.411, 1.947, 6.875], [7.0, 4.125, 10.717], [0.634, 7.739, 5.371], [1.992, 0.219, 13.19], [2.069, 1.305, 7.534], [2.304, 7.364, 12.197], [-0.14, 6.62, 12.219], [8.756, 10.098, 11.248], [0.475, 1.855, 11.427], [8.416, 3.338, 10.543], [2.666, 6.396, 6.169], [0.243, 10.16, 8.758], [8.942, 8.963, 10.073], [3.324, 3.438, 10.179], [1.894, 1.12, 11.831], [9.349, 5.873, 6.188], [5.645, 9.684, 9.883], [1.124, 6.829, 11.226], [0.866, 7.936, 10.082], [8.902, 1.745, 8.256], [5.944, 3.465, 9.685], [9.834, 4.478, 6.902], [4.35, 5.823, 10.529], [7.621, 6.757, 15.605], [0.301, 2.548, 9.93], [1.863, 9.152, 7.057], [10.144, 7.732, 7.838], [6.03, 9.548, 5.346], [9.42, 3.087, 6.096], [0.948, 4.583, 7.05], [9.185, 1.55, 6.656], [3.348, 5.159, 8.234], [5.743, 6.64, 10.295], [7.209, 9.273, 7.682], [2.166, 7.961, 5.942], [6.255, 6.154, 16.224], [10.265, 8.668, 9.174], [6.771, 4.107, 12.301], [1.078, 0.036, 7.418], [4.611, 9.432, 7.526], [5.838, 8.989, 8.48], [5.655, 7.423, 8.868], [5.212, 8.065, 14.333], [1.174, 0.923, 16.975], [1.006, 3.88, 22.698], [5.956, 9.088, 17.817], [0.428, 5.738, 14.655], [3.445, 0.371, 22.748], [3.646, 7.208, 13.628], [9.446, 2.374, 17.243], [1.041, 2.133, 20.741], [1.778, 3.384, 15.838], [1.005, 0.38, 22.694], [6.258, 7.374, 22.699], [5.568, 3.678, 16.841], [4.883, 3.874, 21.225], [-0.366, 3.877, 21.222], [7.551, 5.623, 22.322], [3.613, 1.572, 16.426], [7.833, 8.646, 19.086], [2.256, 8.917, 17.901], [9.343, 5.737, 18.281], [2.374, 3.084, 18.49], [3.448, 3.873, 22.749], [4.882, 0.372, 21.226], [8.696, 0.376, 22.75], [7.69, 6.422, 13.988], [1.043, 9.125, 20.74], [7.407, 6.863, 18.617], [8.698, 3.875, 22.748], [7.605, 8.396, 15.431], [3.598, 5.357, 14.292], [9.014, 2.128, 20.932], [-0.124, 0.376, 19.141], [2.297, 7.494, 15.027], [7.549, 9.123, 22.324], [9.019, 9.128, 20.935], [3.766, 2.123, 20.935], [4.031, 9.051, 18.628], [4.674, 4.028, 19.147], [6.293, 5.626, 20.739], [9.017, 5.625, 20.929], [-0.265, 4.022, 19.164], [6.925, 10.054, 16.468], [3.56, 5.568, 17.325], [7.653, 3.003, 16.879], [7.548, 2.125, 22.325], [3.768, 9.122, 20.932], [6.294, 9.119, 20.742], [6.257, 3.877, 22.695], [1.007, 7.374, 22.692], [2.031, 5.377, 15.752], [1.044, 5.622, 20.736], [0.443, 2.203, 18.514], [4.656, 7.221, 19.143], [3.768, 5.623, 20.932], [-0.368, 0.378, 21.225], [8.586, 9.713, 17.636], [0.991, 5.654, 17.619], [4.466, 0.446, 19.097], [0.388, 9.528, 17.581], [4.6, 2.255, 17.976], [8.699, 7.373, 22.745], [8.903, 6.179, 16.403], [-0.366, 7.374, 21.22], [4.886, 7.372, 21.225], [2.298, 5.622, 22.321], [2.298, 2.124, 22.324], [3.448, 7.372, 22.749], [5.774, 5.521, 18.069], [2.299, 9.121, 22.323], [6.291, 2.123, 20.742], [6.254, 0.374, 22.695], [2.48, 5.01, 18.853], [5.846, 10.551, 14.918], [-0.012, 8.734, 15.855], [0.46, 7.804, 14.154], [1.733, 1.179, 14.461], [5.53, 3.932, 14.278], [6.843, 8.242, 13.269], [7.78, 3.492, 14.999], [4.674, 1.984, 13.578], [9.279, 4.51, 13.31], [7.653, 4.485, 18.218], [9.796, 7.659, 19.029]]}, "run_times": ["melt and quench of 2 cells with the learned potential PET-MAD, 64 runs (155 atoms): 3,767 to 5,596 s each on 4 vCPUs (AMD EPYC, Intel Xeon).", "r²SCAN relaxation, 128 runs (155 atoms): 109 to 782 s each on 16 vCPUs (AMD EPYC, Intel Xeon).", "HSE06 single point, 3 runs (155 atoms): 532 to 714 s each on 16 vCPUs (AMD EPYC, Intel Xeon)."]}